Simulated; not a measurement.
{"material": "amorphous La₀.₈Y₀.₂O₁.₀₉N₀.₂₇ on monolayer MoSe₂", "family": "amorphous insulators on monolayer channels", "design": {"channel": "MoSe2", "host": "La", "guest": "Y", "share": 0.2, "nitrogen": 0.2}, "what": "one cell of amorphous La₀.₈Y₀.₂O₁.₀₉N₀.₂₇", "formula": "La31Y8N11O42", "method": "Quenched from the melt with the learned potential PET-MAD, which also gave the vibrations, and relaxed with its cell in r²SCAN (our DFT code). The gap with vibrations is from one snapshot, so its difference from the gap at rest is noisy. A gap is at Γ. It passes over one filled level for every 20 anions, and up to as many empty ones that are spread over fewer than ten atoms. The optical permittivity is from r²SCAN in VASP.", "check_against_measurements": {"summary": "This method failed its check, against 20 barriers for holes by photoemission on MoS₂ and WS₂ of one or more layers. A change of insulator was 1.31 eV off (root mean square), where 0.5 was allowed and predicting no change gives 1.28. The values were 1.0 eV off, and the worst, one each of TiO₂ and ZnO, 2.5 eV. Three changes of channel on silica were 0.95 eV off, against 0.57. Six conduction edges by internal photoemission were from 0.4 eV too low to 1.4 eV too high. These figures are from before hydrogen was tethered to the anions in the melt. The channel's gap, which the barrier for electrons subtracts, is unchecked, as are the density, the permittivity and the bonds.", "properties": {}}, "caveats": ["By our own rule, a cell is partly crystallised if its cations' strongest Bragg peak is over half a perfect crystal's. Glassy ones have 0.15 to 0.4 of it, and some lie between.", "The hybrid's gaps of these glasses can miss those of real films by about 2 eV either way. Silica's is 9.9 eV against a measured 8.9 (Afanas'ev and Stesmans, 2000)."], "quench_ps": 13.8, "partly_crystallised": false, "density_g_cm3": 5.755, "optical_permittivity_zz": 4.653, "gap_ev": {"r2scan": 2.611, "hse06": 3.366, "dielectric_dependent_pbe0": 3.832, "dielectric_dependent_pbe0_with_vibrations": 3.569}, "cations": {"La": {"anions_around": 5.871, "median_bond_angstrom": 2.472}, "Y": {"anions_around": 5.0, "median_bond_angstrom": 2.273}}, "largest_force_left_ev_angstrom": 0.172, "structure_from_learned_potential": {"lattice_angstrom": [[11.755, 0.0, 0.0], [0.0, 11.755, 0.0], [0.0, 0.0, 11.755]], "sites_fractional": [["O", 0.7579, 0.1807, 0.1776], ["La", 0.8085, 0.8175, 0.5188], ["O", 0.2205, 0.8172, 0.0018], ["O", 0.8552, 0.5429, 0.8013], ["O", 0.7392, 0.99, 0.4437], ["O", 0.3029, 0.0075, 0.136], ["O", 0.6411, 0.7251, 0.5377], ["La", 0.1035, 0.5073, 0.0788], ["La", 0.8439, 0.7021, 0.9232], ["La", 0.5924, 0.6956, 0.0906], ["N", 0.8828, 0.6099, 0.532], ["N", 0.5139, 0.5444, 0.6443], ["Y", 0.7101, 0.5871, 0.675], ["La", 0.0643, 0.853, 0.1065], ["O", 0.9971, 0.7453, 0.7852], ["N", 0.5112, 0.1689, 0.4814], ["O", 0.2918, 0.4664, 0.9897], ["La", 0.2893, 0.5249, 0.3168], ["O", 0.7872, 0.2583, 0.9474], ["La", 0.9877, 0.9493, 0.7546], ["Y", 0.2491, 0.1849, 0.1528], ["O", 0.2709, 0.1098, 0.5494], ["O", 0.3983, 0.7208, 0.7963], ["N", 0.4727, 0.0519, 0.9016], ["O", 0.4985, 0.9463, 0.6478], ["La", 0.0395, 0.3444, 0.3148], ["N", 0.0962, 0.5654, 0.2761], ["O", 0.9504, 0.0165, 0.184], ["La", 0.3277, 0.2314, 0.4092], ["O", 0.1824, 0.3681, 0.4771], ["La", 0.7589, 0.9461, 0.2238], ["La", 0.9483, 0.149, 0.0372], ["La", 0.5771, 0.2343, 0.8942], ["N", 0.4491, 0.222, 0.1554], ["O", 0.6641, 0.7178, 0.8093], ["N", 0.9319, 0.2538, 0.4693], ["La", 0.7751, 0.3795, 0.1058], ["O", 0.1583, 0.1901, 0.997], ["La", 0.8686, 0.3394, 0.789], ["O", 0.9793, 0.3465, 0.0981], ["O", 0.2404, 0.1448, 0.7707], ["La", 0.3366, 0.8442, 0.2594], ["O", 0.4786, 0.8415, 0.1218], ["O", 0.9327, 0.1503, 0.7233], ["La", 0.0841, 0.2142, 0.598], ["O", 0.632, 0.1418, 0.7274], ["La", 0.2088, 0.7214, 0.8355], ["O", 0.9014, 0.8252, 0.3342], ["O", 0.8608, 0.4484, 0.2806], ["O", 0.0264, 0.9824, 0.9486], ["O", 0.4115, 0.4084, 0.4358], ["La", 0.569, 0.5801, 0.3889], ["La", 0.7834, 0.1273, 0.5934], ["O", 0.1711, 0.6765, 0.5779], ["O", 0.4622, 0.5591, 0.2084], ["O", 0.0608, 0.3707, 0.7309], ["N", 0.9934, 0.6734, 0.0629], ["La", 0.6181, 0.9287, 0.8022], ["Y", 0.4821, 0.0275, 0.0956], ["N", 0.1522, 0.8727, 0.3369], ["O", 0.1423, 0.1616, 0.3079], ["La", 0.2301, 0.3268, 0.8447], ["Y", 0.8246, 0.4177, 0.4702], ["La", 0.5561, 0.3449, 0.5909], ["N", 0.4299, 0.3131, 0.7648], ["La", 0.0608, 0.7054, 0.4123], ["Y", 0.0292, 0.0156, 0.3551], ["O", 0.6732, 0.7055, 0.2692], ["La", 0.2974, 0.5068, 0.5822], ["N", 0.7445, 0.3868, 0.6431], ["La", 0.4585, 0.746, 0.6109], ["La", 0.2482, 0.0101, 0.9158], ["Y", 0.4244, 0.4063, 0.104], ["O", 0.2498, 0.5235, 0.7658], ["La", 0.8656, 0.6388, 0.229], ["O", 0.3832, 0.6509, 0.4393], ["O", 0.0329, 0.9863, 0.5464], ["O", 0.6524, 0.3982, 0.3988], ["O", 0.5642, 0.4249, 0.9849], ["O", 0.2451, 0.3671, 0.2099], ["La", 0.0149, 0.5749, 0.6816], ["O", 0.7622, 0.5771, 0.0719], ["O", 0.1937, 0.8998, 0.7486], ["O", 0.7392, 0.8438, 0.0529], ["La", 0.2242, 0.9185, 0.5486], ["La", 0.4548, 0.5291, 0.835], ["La", 0.6047, 0.2206, 0.2943], ["O", 0.3922, 0.8908, 0.4365], ["Y", 0.4131, 0.1223, 0.6933], ["O", 0.7939, 0.9366, 0.6895], ["O", 0.5746, 0.0176, 0.2679], ["Y", 0.5471, 0.9895, 0.4583]]}, "structure_after_r2scan": {"lattice_angstrom": [[12.766, 0.964, 0.26], [0.964, 11.023, -0.255], [0.26, -0.255, 12.074]], "sites_fractional": [["O", 0.7161, 0.2219, 0.1727], ["La", 0.743, 0.8009, 0.5513], ["O", 0.2189, 0.771, 0.0497], ["O", 0.8477, 0.5363, 0.8078], ["O", 0.743, 0.1305, 0.3962], ["O", 0.3399, 0.0143, 0.0621], ["O", 0.5679, 0.795, 0.5076], ["La", 0.1078, 0.4836, 0.0895], ["La", 0.87, 0.6968, 0.9416], ["La", 0.588, 0.6302, 0.1039], ["N", 0.8285, 0.5936, 0.5495], ["N", 0.5454, 0.5244, 0.6878], ["Y", 0.7173, 0.5601, 0.6972], ["La", 0.0533, 0.802, 0.1399], ["O", 0.9791, 0.743, 0.7733], ["N", 0.4882, 0.1472, 0.4857], ["O", 0.2969, 0.4038, 0.9963], ["La", 0.2344, 0.5882, 0.3396], ["O", 0.8458, 0.2368, 0.97], ["La", 0.0134, 0.934, 0.7275], ["Y", 0.2723, 0.1987, 0.1169], ["O", 0.2629, 0.0954, 0.5167], ["O", 0.3592, 0.6562, 0.8179], ["N", 0.6333, 0.0304, 0.9715], ["O", 0.4392, 0.9754, 0.7482], ["La", 0.0521, 0.3709, 0.3288], ["N", 0.053, 0.6184, 0.261], ["O", 0.9804, 0.0269, 0.1952], ["La", 0.3231, 0.2461, 0.3897], ["O", 0.1752, 0.3698, 0.4851], ["La", 0.7891, 0.0051, 0.2303], ["La", 0.0109, 0.1281, 0.0277], ["La", 0.6504, 0.2288, 0.9827], ["N", 0.4411, 0.222, 0.1772], ["O", 0.6519, 0.7606, 0.7291], ["N", 0.9751, 0.2363, 0.4384], ["La", 0.8211, 0.3722, 0.1374], ["O", 0.1724, 0.1859, 0.9735], ["La", 0.8747, 0.3153, 0.7921], ["O", 0.0046, 0.3271, 0.1278], ["O", 0.2285, 0.146, 0.7462], ["La", 0.3293, 0.8352, 0.179], ["O", 0.5027, 0.8153, 0.0987], ["O", 0.9588, 0.1387, 0.7027], ["La", 0.1004, 0.2085, 0.5912], ["O", 0.6038, 0.2126, 0.7913], ["La", 0.1727, 0.7128, 0.8663], ["O", 0.8349, 0.8478, 0.3759], ["O", 0.8684, 0.4572, 0.3008], ["O", 0.075, 0.9572, 0.9135], ["O", 0.3882, 0.4404, 0.4165], ["La", 0.5166, 0.599, 0.4075], ["La", 0.8479, 0.1148, 0.5436], ["O", 0.1333, 0.6458, 0.5187], ["O", 0.41, 0.6061, 0.2262], ["O", 0.04, 0.3618, 0.7328], ["N", 0.0379, 0.6397, 0.9905], ["La", 0.6255, 0.9912, 0.7871], ["Y", 0.5149, 0.0118, 0.1044], ["N", 0.157, 0.844, 0.3203], ["O", 0.1821, 0.1683, 0.2697], ["La", 0.2043, 0.3405, 0.8311], ["Y", 0.8064, 0.4089, 0.4642], ["La", 0.5857, 0.3154, 0.6157], ["N", 0.3636, 0.3379, 0.7118], ["La", 0.0138, 0.7757, 0.428], ["Y", 0.074, 0.0551, 0.3386], ["O", 0.6444, 0.644, 0.2773], ["La", 0.2965, 0.5114, 0.6001], ["N", 0.7673, 0.3375, 0.6338], ["La", 0.4671, 0.7452, 0.6905], ["La", 0.2605, 0.9955, 0.8685], ["Y", 0.4004, 0.4211, 0.1362], ["O", 0.1729, 0.5381, 0.7501], ["La", 0.8256, 0.6661, 0.2556], ["O", 0.3651, 0.6906, 0.5305], ["O", 0.0429, 0.9715, 0.5157], ["O", 0.6363, 0.4114, 0.4286], ["O", 0.5383, 0.4403, 0.0226], ["O", 0.2398, 0.4077, 0.228], ["La", 0.003, 0.5621, 0.6684], ["O", 0.7802, 0.5745, 0.076], ["O", 0.2011, 0.8726, 0.7138], ["O", 0.8589, 0.8147, 0.1246], ["La", 0.25, 0.8793, 0.5039], ["La", 0.4449, 0.4638, 0.8442], ["La", 0.5886, 0.2361, 0.325], ["O", 0.3816, 0.8979, 0.3561], ["Y", 0.3805, 0.1369, 0.6474], ["O", 0.7948, 0.9608, 0.6572], ["O", 0.6047, 0.0032, 0.2583], ["Y", 0.5217, 0.9533, 0.4056]]}, "run_times": ["r²SCAN and HSE06 on the channel in our DFT code, 2 runs (3 to 12 atoms): 10 to 58 s each on 16 vCPUs (AMD EPYC).", "melt, quench and vibrations of the glass with PET-MAD, 6 runs (92 atoms): 670 to 2,050 s each on 4 vCPUs (AMD EPYC, Intel Xeon).", "r²SCAN relaxation of the glass in our DFT code, 6 runs (92 atoms): 387 to 1,083 s each on 16 vCPUs (AMD EPYC, Intel Xeon).", "levels of the glass in our DFT code, once with HSE06 and twice with dielectric-dependent PBE0, 6 runs (92 atoms): 293 to 588 s each on 16 vCPUs (AMD EPYC, Intel Xeon).", "melt and quench of the film with PET-MAD, 16 runs (118 atoms): 1,355 to 2,340 s each on 4 vCPUs (AMD EPYC).", "relaxation of the sheet on the film with PET-MAD and D3, 16 runs (154 atoms): 227 to 676 s each on 4 vCPUs (AMD EPYC, Intel Xeon).", "r²SCAN+rVV10 relaxation of the stack in our DFT code, 16 runs (154 atoms): 108 to 465 s each on 16 vCPUs (AMD EPYC, Intel Xeon)."]}